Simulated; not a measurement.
{"material": "amorphous Zn₀.₆Dy₀.₄O₀.₈₇N₀.₂₂ on Ge", "family": "amorphous insulators on silicon, germanium and other cubic channels", "design": {"channel": "Ge", "host": "Zn", "guest": "Dy", "share": 0.4, "nitrogen": 0.2}, "what": "one cell of amorphous Zn₀.₆Dy₀.₄O₀.₈₇N₀.₂₂", "formula": "Dy22Zn33N12O48", "method": "Quenched from the melt with the learned potential PET-MAD, which also gave the vibrations, and relaxed with its cell in r²SCAN (our DFT code). The gap with vibrations is from one snapshot, so its difference from the gap at rest is noisy. A gap is at Γ. It passes over one filled level for every 20 anions, and up to as many empty ones that are spread over fewer than ten atoms. The optical permittivity is from r²SCAN in VASP.", "check_against_measurements": {"summary": "This method failed its check, against internal photoemission from one group on 12 channels and photoemission from seven groups on silicon. Between channels, a change in the insulator's conduction edge over the channel's valence edge was 0.68 eV off (root mean square), where 0.5 was allowed and predicting no change gives 0.70. A change of insulator was 0.69 eV off for electrons, against 0.64, and 0.87 for holes, against 0.92. Without silica, both were about twice as far off as predicting no change. Against internal photoemission, the conduction edges of insulators other than silica lay 0.5 eV too low on silicon, on average, and 0.5 eV too high on germanium. Barriers for holes were 0.7 eV too high on average, and Al₂O₃'s and HfO₂'s on silicon 0.9 to 2.3 eV too high. Nine of the alloy channels weren't compared, SiGe among them. The channel's gap, which the barrier for electrons subtracts, is unchecked, as are the density, the permittivity and the bonds.", "properties": {}}, "known_limit": "Where our DFT code holds a lanthanide's 4f shell in the core, it uses pslibrary's PAW files with an added f projector. That projector was set by agreement with VASP, so a repeat in VASP isn't wholly independent.", "caveats": ["The learned potential treated Dy as Y. DFT has Dy with its 4f shell in the core, so the edges leave out any 4f levels.", "By our own rule, a cell is partly crystallised if its cations' strongest Bragg peak is over half a perfect crystal's. Glassy ones have 0.15 to 0.4 of it, and some lie between.", "The hybrid's gaps of these glasses can miss those of real films by about 2 eV either way. Silica's is 9.9 eV against a measured 8.9 (Afanas'ev and Stesmans, 2000)."], "quench_ps": 13.8, "partly_crystallised": false, "density_g_cm3": 7.201, "optical_permittivity_zz": 4.688, "gap_ev": {"r2scan": 1.868, "hse06": 2.783, "dielectric_dependent_pbe0": 3.209, "dielectric_dependent_pbe0_with_vibrations": 3.092}, "cations": {"Dy": {"anions_around": 6.227, "median_bond_angstrom": 2.315}, "Zn": {"anions_around": 3.818, "median_bond_angstrom": 1.996}}, "largest_force_left_ev_angstrom": 0.02, "structure_from_learned_potential": {"lattice_angstrom": [[11.716, 0.0, 0.0], [0.0, 11.716, 0.0], [0.0, 0.0, 11.716]], "sites_fractional": [["Dy", 0.9205, 0.3517, 0.5518], ["O", 0.4276, 0.0668, 0.6927], ["O", 0.6623, 0.0394, 0.5168], ["Zn", 0.4825, 0.1816, 0.3052], ["O", 0.4497, 0.5867, 0.2385], ["O", 0.0024, 0.8322, 0.1651], ["Dy", 0.4294, 0.816, 0.3768], ["Dy", 0.7229, 0.1747, 0.6234], ["O", 0.7515, 0.2105, 0.197], ["Zn", 0.338, 0.4348, 0.5859], ["N", 0.3024, 0.2734, 0.6081], ["O", 0.5122, 0.0029, 0.9629], ["Zn", 0.0445, 0.9935, 0.5957], ["Zn", 0.2315, 0.876, 0.7498], ["Zn", 0.3823, 0.5476, 0.3877], ["O", 0.3265, 0.1655, 0.3601], ["O", 0.8796, 0.4517, 0.8607], ["Zn", 0.2341, 0.2953, 0.445], ["Zn", 0.2163, 0.7666, 0.5258], ["O", 0.6466, 0.4937, 0.9814], ["Zn", 0.3547, 0.279, 0.0434], ["Dy", 0.4871, 0.6359, 0.6415], ["N", 0.6242, 0.7628, 0.59], ["O", 0.6815, 0.7202, 0.0826], ["Dy", 0.703, 0.4009, 0.8073], ["Dy", 0.1919, 0.1603, 0.2264], ["O", 0.7529, 0.3914, 0.5903], ["N", 0.2722, 0.8149, 0.2737], ["O", 0.3476, 0.5273, 0.7213], ["O", 0.2401, 0.4665, 0.4373], ["O", 0.7283, 0.2422, 0.9435], ["O", 0.0425, 0.4623, 0.6534], ["Zn", 0.421, 0.8666, 0.894], ["O", 0.5702, 0.0506, 0.2365], ["Zn", 0.6908, 0.7523, 0.4521], ["Zn", 0.8492, 0.2529, 0.069], ["O", 0.098, 0.2719, 0.345], ["O", 0.6982, 0.0343, 0.7561], ["O", 0.8009, 0.9416, 0.2689], ["Dy", 0.5261, 0.4513, 0.1181], ["Dy", 0.8338, 0.7982, 0.9835], ["O", 0.1846, 0.0151, 0.0967], ["Zn", 0.602, 0.3784, 0.5279], ["O", 0.9512, 0.3817, 0.1025], ["N", 0.208, 0.3155, 0.1129], ["O", 0.9298, 0.591, 0.2067], ["Zn", 0.0072, 0.1408, 0.4131], ["Dy", 0.8296, 0.5172, 0.0626], ["O", 0.9053, 0.723, 0.7185], ["O", 0.7021, 0.7888, 0.8564], ["Dy", 0.2863, 0.4016, 0.8379], ["Dy", 0.5628, 0.9377, 0.6334], ["Zn", 0.9761, 0.3247, 0.8149], ["Zn", 0.2742, 0.8913, 0.0373], ["O", 0.6072, 0.2581, 0.3988], ["Dy", 0.0145, 0.5813, 0.8077], ["N", 0.361, 0.7476, 0.0051], ["O", 0.3964, 0.2436, 0.8852], ["Zn", 0.1683, 0.6842, 0.3199], ["Dy", 0.1155, 0.0658, 0.9103], ["Dy", 0.5727, 0.6635, 0.9156], ["O", 0.1687, 0.5307, 0.9124], ["Dy", 0.8487, 0.0923, 0.864], ["O", 0.0456, 0.0353, 0.2886], ["O", 0.2075, 0.9148, 0.5948], ["Zn", 0.7334, 0.718, 0.7036], ["O", 0.8353, 0.6928, 0.4227], ["N", 0.0845, 0.6936, 0.4628], ["O", 0.3855, 0.459, 0.9974], ["N", 0.1755, 0.5926, 0.1794], ["N", 0.2763, 0.963, 0.8767], ["O", 0.0128, 0.0133, 0.7557], ["N", 0.7043, 0.4915, 0.2318], ["O", 0.6284, 0.5721, 0.7618], ["O", 0.9584, 0.4607, 0.4087], ["Zn", 0.6262, 0.6357, 0.2378], ["Zn", 0.077, 0.2883, 0.0146], ["O", 0.9454, 0.9022, 0.5103], ["Zn", 0.0007, 0.8492, 0.793], ["Zn", 0.2496, 0.676, 0.9047], ["Zn", 0.0948, 0.5346, 0.5096], ["O", 0.437, 0.9506, 0.4893], ["O", 0.4913, 0.2686, 0.1453], ["Zn", 0.3244, 0.6877, 0.1581], ["Zn", 0.8331, 0.5492, 0.3372], ["O", 0.6031, 0.7778, 0.3119], ["O", 0.8581, 0.1881, 0.4669], ["O", 0.4745, 0.7762, 0.7733], ["O", 0.1127, 0.1402, 0.5495], ["Zn", 0.9526, 0.7376, 0.5605], ["O", 0.3641, 0.6921, 0.4962], ["Zn", 0.1576, 0.2334, 0.6837], ["Zn", 0.0437, 0.6739, 0.1134], ["Dy", 0.9336, 0.8283, 0.345], ["Dy", 0.7263, 0.0951, 0.3576], ["O", 0.1371, 0.7436, 0.7929], ["N", 0.128, 0.2656, 0.8404], ["Zn", 0.3901, 0.0825, 0.8592], ["N", 0.9717, 0.1545, 0.0118], ["Dy", 0.9289, 0.0078, 0.1261], ["O", 0.484, 0.4862, 0.5094], ["Dy", 0.3109, 0.0698, 0.5405], ["Dy", 0.6161, 0.1455, 0.06], ["Zn", 0.6529, 0.9486, 0.8914], ["Dy", 0.058, 0.4395, 0.2492], ["N", 0.7508, 0.9852, 0.029], ["O", 0.8656, 0.2343, 0.7311], ["O", 0.9658, 0.9243, 0.944], ["O", 0.943, 0.6511, 0.9757], ["Dy", 0.6471, 0.8944, 0.1685], ["Zn", 0.2336, 0.483, 0.0724], ["O", 0.5881, 0.2907, 0.6907], ["Zn", 0.1486, 0.9059, 0.2261], ["Zn", 0.4402, 0.2344, 0.6956], ["Zn", 0.6934, 0.3424, 0.2867]]}, "structure_after_r2scan": {"lattice_angstrom": [[11.638, 0.317, -0.269], [0.317, 11.661, -0.085], [-0.269, -0.085, 11.346]], "sites_fractional": [["Dy", 0.9018, 0.3558, 0.5504], ["O", 0.4168, 0.0422, 0.7206], ["O", 0.6725, 0.9935, 0.4979], ["Zn", 0.4911, 0.1695, 0.3219], ["O", 0.4369, 0.6109, 0.2617], ["O", 0.0288, 0.8411, 0.1899], ["Dy", 0.4286, 0.8168, 0.3677], ["Dy", 0.698, 0.1728, 0.5889], ["O", 0.7612, 0.2046, 0.1891], ["Zn", 0.4271, 0.3716, 0.6235], ["N", 0.3012, 0.2725, 0.6268], ["O", 0.5178, 0.953, 0.9857], ["Zn", 0.0125, 0.9932, 0.6134], ["Zn", 0.2885, 0.8447, 0.7528], ["Zn", 0.3603, 0.5327, 0.3801], ["O", 0.3381, 0.1728, 0.3799], ["O", 0.887, 0.4617, 0.8596], ["Zn", 0.2444, 0.3164, 0.4661], ["Zn", 0.181, 0.7851, 0.542], ["O", 0.6565, 0.5222, 0.9712], ["Zn", 0.3634, 0.3078, 0.1284], ["Dy", 0.4465, 0.6288, 0.621], ["N", 0.5725, 0.7276, 0.5123], ["O", 0.7361, 0.7436, 0.0039], ["Dy", 0.7023, 0.4106, 0.7958], ["Dy", 0.1936, 0.1623, 0.2515], ["O", 0.7438, 0.453, 0.5714], ["N", 0.3, 0.8601, 0.2156], ["O", 0.3797, 0.4996, 0.7485], ["O", 0.2127, 0.4716, 0.4054], ["O", 0.7032, 0.2681, 0.9405], ["O", 0.0515, 0.4365, 0.6451], ["Zn", 0.404, 0.8319, 0.9662], ["O", 0.5835, 0.0562, 0.224], ["Zn", 0.6839, 0.8315, 0.4421], ["Zn", 0.8452, 0.2778, 0.0639], ["O", 0.0938, 0.2743, 0.3677], ["O", 0.6494, 0.068, 0.7416], ["O", 0.8142, 0.9346, 0.2391], ["Dy", 0.5242, 0.5153, 0.1062], ["Dy", 0.8592, 0.8206, 0.873], ["O", 0.1491, 0.0767, 0.077], ["Zn", 0.6217, 0.4167, 0.4524], ["O", 0.9182, 0.4095, 0.1266], ["N", 0.2004, 0.3245, 0.1428], ["O", 0.9047, 0.6365, 0.2139], ["Zn", 0.0088, 0.1425, 0.4281], ["Dy", 0.8367, 0.5632, 0.0377], ["O", 0.9244, 0.7127, 0.7265], ["O", 0.6805, 0.8281, 0.7786], ["Dy", 0.3078, 0.3524, 0.8476], ["Dy", 0.5505, 0.9113, 0.6391], ["Zn", 0.9697, 0.3106, 0.8465], ["Zn", 0.2532, 0.9447, 0.079], ["O", 0.6195, 0.2404, 0.4154], ["Dy", 0.0336, 0.5673, 0.8007], ["N", 0.4271, 0.6741, 0.0019], ["O", 0.4386, 0.1993, 0.9212], ["Zn", 0.1737, 0.6549, 0.3424], ["Dy", 0.0953, 0.0588, 0.8721], ["Dy", 0.594, 0.6892, 0.8758], ["O", 0.188, 0.4991, 0.9036], ["Dy", 0.813, 0.1239, 0.8531], ["O", 0.0566, 0.0449, 0.298], ["O", 0.193, 0.922, 0.6292], ["Zn", 0.7028, 0.6233, 0.5817], ["O", 0.8064, 0.7006, 0.4554], ["N", 0.068, 0.6957, 0.4657], ["O", 0.3846, 0.4305, 0.0183], ["N", 0.1789, 0.606, 0.1803], ["N", 0.2664, 0.9321, 0.9071], ["O", 0.9423, 0.008, 0.7631], ["N", 0.6688, 0.4925, 0.292], ["O", 0.6197, 0.5788, 0.7262], ["O", 0.9483, 0.4679, 0.409], ["Zn", 0.5946, 0.6349, 0.3519], ["Zn", 0.1076, 0.2536, 0.0196], ["O", 0.9365, 0.9081, 0.4933], ["Zn", 0.1241, 0.8004, 0.9095], ["Zn", 0.3198, 0.6051, 0.8781], ["Zn", 0.0784, 0.5346, 0.5116], ["O", 0.4168, 0.949, 0.4953], ["O", 0.519, 0.2954, 0.1783], ["Zn", 0.3188, 0.6954, 0.1436], ["Zn", 0.8197, 0.5545, 0.3335], ["O", 0.6045, 0.7935, 0.2809], ["O", 0.8517, 0.1879, 0.4673], ["O", 0.4454, 0.7801, 0.745], ["O", 0.0958, 0.1344, 0.5809], ["Zn", 0.9355, 0.7583, 0.5724], ["O", 0.3189, 0.6987, 0.4698], ["Zn", 0.1403, 0.2744, 0.6736], ["Zn", 0.0435, 0.6909, 0.1171], ["Dy", 0.9206, 0.796, 0.3327], ["Dy", 0.7427, 0.0792, 0.3385], ["O", 0.1919, 0.7072, 0.7963], ["N", 0.1379, 0.2521, 0.8439], ["Zn", 0.3786, 0.0495, 0.8914], ["N", 0.9573, 0.18, 0.9773], ["Dy", 0.9437, 0.0084, 0.1107], ["O", 0.4705, 0.471, 0.4993], ["Dy", 0.2967, 0.0765, 0.5675], ["Dy", 0.603, 0.1599, 0.0568], ["Zn", 0.6445, 0.9592, 0.8785], ["Dy", 0.0584, 0.4334, 0.2572], ["N", 0.7628, 0.0033, 0.9965], ["O", 0.8281, 0.2654, 0.7137], ["O", 0.0134, 0.9064, 0.962], ["O", 0.9729, 0.6697, 0.9608], ["Dy", 0.6625, 0.8835, 0.1269], ["Zn", 0.219, 0.4832, 0.0711], ["O", 0.5764, 0.2989, 0.6854], ["Zn", 0.1544, 0.906, 0.2746], ["Zn", 0.5109, 0.176, 0.7659], ["Zn", 0.6825, 0.3327, 0.2577]]}, "run_times": ["r²SCAN and HSE06 on the channel's crystal in our DFT code (8 atoms): 44 s on 16 vCPUs (Intel Xeon).", "melt, quench and vibrations of the glass with PET-MAD, 6 runs (115 atoms): 954 to 3,146 s each on 4 vCPUs (AMD EPYC, Intel Xeon).", "r²SCAN relaxation of the glass in our DFT code, 6 runs (115 atoms): 404 to 1,862 s each on 16 vCPUs (Intel Xeon).", "levels of the glass in our DFT code, once with HSE06 and twice with dielectric-dependent PBE0, 6 runs (115 atoms): 347 to 795 s each on 16 vCPUs (AMD EPYC, Intel Xeon).", "melt and quench of the insulator on the channel with PET-MAD, 10 runs (249 atoms): 669 to 1,585 s each on 16 vCPUs (AMD EPYC, Intel Xeon).", "r²SCAN relaxation of the stack in our DFT code, 10 runs (249 atoms): 342 to 769 s each on 16 vCPUs (AMD EPYC, Intel Xeon)."]}